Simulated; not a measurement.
{"formula": "GdPt", "space_group": "Pnma", "property": "relaxed structure and ground state", "method": {"name": "r²SCAN", "program": "ABINIT 10.8.3", "in_general": "The crystal is relaxed with density functional theory in ABINIT, a plane-wave PAW code, using r²SCAN, a meta-GGA functional, with spin. DFT starts from a learned potential's guess (PET-MAD or PET-OMat) where that lies near the starting structure, and from the starting structure too where the guess goes far. A few collinear magnetic orders are tried wherever a moment survives, and the relaxation keeps the starting symmetry unless such an order lowers it. All this is at 0 K, for perfectly ordered crystals, without zero-point energy, spin–orbit coupling, a Hubbard U or long-range dispersion forces. ABINIT's PAW files are the JTH set, which was made with PBE."}, "values": {"volume_Å3_per_atom": 22.77, "density_g_per_cm3": 12.85, "formation_energy_eV_per_atom": -1.271, "band_gap_eV": 0.0, "magnetic_order": "ferromagnetic", "net_spin_moment_μB_per_formula_unit": 7.27, "largest_atomic_spin_moment_μB": 7.08}, "structure": {"cell": {"a": 7.192, "b": 4.505, "c": 5.621}, "sites": [["Gd", "4c", 0.1822, 0.25, 0.1408], ["Pt", "4c", 0.0444, 0.25, 0.6546]], "relaxed_in": "r²SCAN", "starting_structure": "a measured one from the Crystallography Open Database", "before_relaxation": {"space_group": "Pnma", "cell": {"a": 7.164, "b": 4.458, "c": 5.574}, "sites": [["Gd", "4c", 0.185, 0.25, 0.144], ["Pt", "4c", 0.04, 0.25, 0.653]]}}, "measured": ["Measured at an unlisted temperature: a = 7.164 Å, b = 4.458 Å and c = 5.574 Å (Acta Crystallographica 14, 946, 1961; COD 2310168). The relaxed volume is 2.3% larger. In the measured cell, the relaxed fractional coordinates put every atom within 0.04 Å of its measured place."], "notes_on_the_results": {"notes": ["Relaxed GdPt: space group Pnma, 8 atoms in the primitive cell, 22.77 Å³ per atom, 12.85 g/cm³", "Neighbours: Gd has 7 Pt at 2.91 to 3.09 Å and 8 Gd (4 at 3.73 and 4 at 3.80 Å). Pt has 7 Gd at 2.91 to 3.09 Å and 2 Pt at 2.92 Å.", "Formation energy: −1.271 eV per atom, from ferromagnetic hcp Gd (space group P6_3/mmc) and fcc Pt (space group Fm-3m).", "Magnetism: undecided, since the lowest states are too close to rank with confidence. The results here are for one of them, which is ferromagnetic, with a net moment of 7.27 μB per formula unit (μ₀M = 1.861 T). The moments within atomic spheres, whose radii are about 0.4 of each atom's shortest bond and so grow with it, are Gd 7.08, Pt −0.05 μB.", "This is the lowest state found from 11 collinear starts (one more did not converge). On the structure relaxed from parallel spins, rougher runs with fewer k-points give the states these energies in meV per Gd, by the share of Gd–Gd pairs that are opposed: parallel, 0; half at 3.73 Å, half at 3.80 Å and none at 5.62 Å, +5.2; half at 3.73 Å, 3/4 at 3.80 Å and none at 5.62 Å, +6.6; half at 3.73 Å, 3/4 at 3.80 Å and all at 5.62 Å, +7.8; all at 3.73 Å, half at 3.80 Å and none at 5.62 Å, +14.4. The list leaves out further states, from +13.3 up.", "Band gap (r²SCAN): none, so it is a metal. The density of states at the Fermi level, averaged over about 0.1 eV, is 0.54 per eV per atom. Its spin polarisation is 11%, in favour of the majority spin."]}, "run_times": {"this_calculation": ["ABINIT, r²SCAN single point, 16 runs (spin-polarised): from 3.5 min (8 atoms, 36 k-points, light settings) to 7.2 h (16 atoms, 80 k-points, light settings) on 16 vCPUs, summing to 26 h.", "The learned potential PET-OMat, finite-difference Hessian to precondition DFT's relaxation (8 atoms): 9 s on 4 vCPUs (AMD EPYC).", "ABINIT, r²SCAN relaxation (8 atoms, 120 k-points, spin-polarised, 2 steps): 19 min on 16 vCPUs (Intel Xeon).", "ABINIT, r²SCAN single point, unfinished, 2 runs (16 atoms, spin-polarised): 8.0 h (75 k-points, light settings) and 8.0 h (120 k-points) on 16 vCPUs (AMD EPYC).", "ABINIT, r²SCAN single point with band energies (8 atoms, 240 k-points, bands at 137 k-points, spin-polarised): 43 min on 16 vCPUs (AMD EPYC).", "Together these used 690 vCPU-hours."]}}